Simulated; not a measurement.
{"formula": "Cu2CdSiTe2Se2", "space_group": "Fmm2", "property": "orbital make-up of the electronic states", "method": {"name": "r²SCAN+rVV10, with Löwdin's projections of the states", "program": "our DFT code", "known_error": "In our tests on 61 crystals, our DFT code and VASP agreed within 0.05 eV on a centre and 1 point on a share nine times in ten, but another choice of orbitals often changes a share by 10 to 60% of itself, and typically moves a centre by 0.1 eV, or by 0.3 for an early metal's d and 0.7 for a metal's p."}, "notes": ["Our DFT code projects the states on free atoms' orbitals, made orthogonal by Löwdin's method, and our own script averages over energy, so counts and shares are approximate.", "A shell's centre is the mean energy of the middle 80% of its filled states, over all its element's atoms, and its marks are the means around their 10% and 90% points. Its count includes its share of the bonds, so a formally empty shell has one too.", "In our tests against measurement (in arXiv:1505.05245 and arXiv:2007.11150), r²SCAN put the d states of Zn and Cd 1.6 to 3.2 eV too high.", "Energies are from the valence-band top, and states are counted down to −12 eV, or −17 for Cd 4d, Si 3p, Te 5s, Te 5p and Se 4p. A shell may have gaps between its marks, so its centre is a mean and needn't be a level. Weight in a distant band can pull a mark far out, and the centre too.", "The shares of the highest filled and the lowest empty state are means over any states that are degenerate with them. Those within 0.3 eV can differ, since a flatter band nearby can outweigh that state.", "These states are calculated without spin–orbit coupling, which would split Se 4p and Te 5p.", "The remaining notes are on the crystal's structure and ground state.", "r²SCAN+rVV10 puts Cu's and Ag's filled d levels too high, so such a compound's gap is typically 0.6 to 1.1 eV too narrow, and can close."], "caution": "Some of these results are doubtful; see the notes after them.", "values": {"filled_shells": {"Cu 3d": {"electrons_per_atom": 9.8, "centre_eV": -2.12, "lower_mark_eV": -3.6, "upper_mark_eV": -1.0}, "Cd 4d": {"electrons_per_atom": 10.0, "centre_eV": -9.13, "lower_mark_eV": -9.3, "upper_mark_eV": -8.9}, "Si 3p": {"electrons_per_atom": 2.4, "centre_eV": null, "lower_mark_eV": null, "upper_mark_eV": -2.1}, "Te 5s": {"electrons_per_atom": 1.8, "centre_eV": -11.77, "lower_mark_eV": -12.5, "upper_mark_eV": -6.6}, "Te 5p": {"electrons_per_atom": 4.6, "centre_eV": -3.27, "lower_mark_eV": -5.9, "upper_mark_eV": -0.7}, "Se 4p": {"electrons_per_atom": 4.8, "centre_eV": -3.88, "lower_mark_eV": -6.3, "upper_mark_eV": -1.1}}, "shares_within_0.3_eV_of_the_valence_band_top_percent": {"Te 5p": 46, "Cu 3d": 35, "Se 4p": 14, "Si 3p": 1, "the rest": 4}, "shares_within_0.3_eV_of_the_conduction_band_bottom_percent": {"Te 5p": 16, "Se 4p": 11, "Cu 3d": 6, "Si 3p": 5, "Te 5s": 2, "the rest": 60}, "shares_of_the_highest_filled_state_percent": {"Te 5p": 50, "Cu 3d": 33, "Se 4p": 13, "Si 3p": 1, "the rest": 3}, "shares_of_the_lowest_empty_state_percent": {"Te 5p": 10, "Te 5s": 7, "Si 3p": 5, "Cu 3d": 5, "Se 4p": 4, "the rest": 69}}, "structure": {"cell": {"a": 8.347, "b": 8.419, "c": 11.27}, "sites": [["Cu", "8b", 0.25, 0.25, 0], ["Cd", "4a", 0, 0, 0.2271], ["Si", "4a", 0, 0, 0.7296], ["Te", "8c", 0, 0.2308, 0.8715], ["Se", "8d", 0.2215, 0, 0.6047]], "relaxed_in": "r²SCAN+rVV10", "starting_structure": "a calculated one from the Open Quantum Materials Database"}, "ground_state": {"method": "r²SCAN+rVV10", "program": "our DFT code", "energy_above_hull_meV_per_atom": 31, "magnetic_order": "none"}, "notes_on_the_results": {"notes": ["Part of Si 3p lies far down, among the s bands, which pull its lower mark down to −13.2 eV, and can pull its centre too, which comes out at −6.01 eV, so neither is given as a value.", "The rest of the states lies in shells that aren't named, such as most elements' outer s, or in no orbital, as between the atoms. At the conduction-band bottom it is so large that the named shells are a poor description. Most metals' empty p shells aren't projected on, so their neighbours' counts and shares take in part of that weight."]}, "run_times": {"this_property": ["Our DFT code, r²SCAN+rVV10 single point with density of states (8 atoms, 6×6×6 k-mesh, 11×11×11 k-mesh for the density of states): 31 s on 16 vCPUs (AMD EPYC)."]}}